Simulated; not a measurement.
{"formula": "ErAl3C3", "space_group": "P6_3/mmc", "property": "dielectric response", "method": {"name": "r²SCAN perturbation theory, at 0 K", "program": "our DFT code", "known_error": "In our tests against measurements, in r²SCAN, electronic permittivities of main-group and closed-shell compounds were typically 4% too high (65 crystals), but no tested crystal had 4f in the core without being an oxide."}, "notes": ["The indices and the reflectance, at normal incidence, hold well below the gap and above the vibrations, and the polarisability is by Clausius and Mossotti's relation. A single permittivity is a mean over directions, and the single index and the reflectance follow from the mean electronic permittivity. The principal indices are listed lowest first, and the birefringence is their spread.", "Tensors have x along a and y in the plane of a and b, and a Born tensor is that of the atom at its site's listed position, with a row for each direction of the field. An element's sites are numbered in the structure's order.", "The listed frequencies are harmonic, at Γ and transverse, with each degenerate set given once. Stability away from Γ wasn't calculated.", "The remaining notes are on the crystal's structure and ground state.", "Er is calculated as trivalent, with its 4f electrons held in the core, so their moment and levels are left out. Its PAW file is pslibrary's, regenerated with an added f projector that was set by agreement with VASP."], "caution": "Some of these results are doubtful; see the notes after them.", "structure": {"cell": {"a": 3.405, "c": 17.172}, "sites": [["Er", "2a", 0, 0, 0], ["Al", "2c", "1/3", "2/3", 0.25], ["Al", "4f", "1/3", "2/3", 0.6333], ["C", "2d", "1/3", "2/3", 0.75], ["C", "4f", "1/3", "2/3", 0.092]], "relaxed_in": "r²SCAN", "starting_structure": "a calculated one from the Materials Project"}, "values": {"static_permittivity": null, "electronic_permittivity": 9.95, "ionic_permittivity": null, "refractive_index": 3.15, "principal_refractive_indices": [3.112, 3.112, 3.238], "birefringence": 0.126, "reflectance_below_the_gap": 0.269, "electronic_polarisability_Å3_per_formula_unit": 15.4, "static_permittivity_tensor": null, "electronic_permittivity_tensor": [[9.68, 0, 0], [0, 9.68, 0], [0, 0, 10.5]], "born_charges_e": [{"site": "Er", "mean": 4.01, "tensor": [[4.16, 0, 0], [0, 4.16, 0], [0, 0, 3.69]]}, {"site": "Al1", "mean": 2.9, "tensor": [[2.35, 0, 0], [0, 2.35, 0], [0, 0, 4.01]]}, {"site": "Al2", "mean": 2.31, "tensor": [[2.14, 0, 0], [0, 2.14, 0], [0, 0, 2.65]]}, {"site": "C1", "mean": -3.31, "tensor": [[-2.66, 0, 0], [0, -2.66, 0], [0, 0, -4.61]]}, {"site": "C2", "mean": -4.11, "tensor": [[-4.06, 0, 0], [0, -4.06, 0], [0, 0, -4.19]]}], "infrared_active_frequencies_cm-1": [37, 137, 260, 263, 506, 531, 734, 786], "permittivity_that_each_adds": null, "other_optical_frequencies_cm-1": [71, 119, 136, 186, 214, 233, 272, 330, 386, 403, 532, 563, 564, 610, 632, 633, 734, 850], "highest_polar_longitudinal_frequency_cm-1": 850}, "ground_state": {"method": "r²SCAN", "program": "our DFT code", "energy_above_hull_meV_per_atom": 0, "magnetic_order_without_4f_moments": "none"}, "notes_on_the_results": {"notes": ["The least direct gap is only 1.34 eV in r²SCAN, whose gaps are usually too narrow, so the electronic permittivity and the figures that grow with it may be too large. In our tests r²SCAN's ε∞ was 7% above measurement in GaAs, but 29% in Cu₂O, whose band edge has d states.", "The static permittivity is too unsure to count as a result. A polar vibration, at 37 cm⁻¹, is too near zero to tell whether the crystal would distort, since for such a vibration a real frequency under 40 cm⁻¹ can't be told from an imaginary one. As calculated, the static permittivity would be 21.6 in the plane of a and b and 1191 along c, with a mean of 412. The polar vibrations' mean frequency, weighted by what each adds and taken over inverse squares, is only roughly 37 cm⁻¹.", "The lowest optical vibration's kinetic energy is 66% Al and 34% C, and the highest one's 82% C and 18% Al.", "With so narrow a gap the electronic permittivity can be far off.", "The structure's symmetry forbids piezoelectricity.", "The remaining notes are on the crystal's structure and ground state.", "In r²SCAN, a gap as narrow as this crystal's is often half the real one, or less."]}, "run_times": {"this_property": ["Our DFT code, r²SCAN DFPT Γ-point phonons, permittivity and Born charges with their ground state (14 atoms, 162 k-points, 1,024-point k-mesh for the field's response in a reduced basis, 1,296-point k-mesh for the sum of the electric susceptibility): 92 s on 16 vCPUs (AMD EPYC).", "Our DFT code, r²SCAN DFPT Γ-point phonons with their ground state (14 atoms, 675 k-points): 4.4 min on 16 vCPUs (Intel Xeon).", "Together these used 95 vCPU-minutes."]}}